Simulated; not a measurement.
{"formula": "Sn", "space_group": "P6/mmm", "property": "Mössbauer parameters", "of": {"nucleus": "119Sn"}, "method": {"name": "r²SCAN", "program": "dft", "known_error": "In our tests its isomer shifts missed 27 measured ones by 0.12 mm/s on average, and its splittings were typically a quarter off, and too large for tin(II)."}, "notes": ["The parameters are for atoms at rest. Velocities are for the γ ray of 23.87 keV. The splitting has the sign of eQVzz, for the excited level's tabulated quadrupole moment Q of −132 mb (Stone, IAEA, INDC(NDS)-0833, 2021).", "The isomer shift is against CaSnO₃ or SnO₂, from the density at the nucleus by a straight line that is fitted to the measured shifts of 27 sites. How well it ranks similar crystals hasn't been tested.", "Spin–orbit coupling is left out, which can move the gradients at and beside Sn. In our tests it moved some heavy elements' by next to nothing, and Bi's in Bi₂Se₃ by over half.", "The remaining notes are on the crystal's structure and ground state.", "r²SCAN puts grey tin, the reference for Sn, about 0.1 eV per atom too far below white tin, the metal (against the real difference in Mehl et al., arXiv:2010.07168). So a metal's formation energy can be about 0.1 eV too high for each Sn atom, as our fit to measured intermetallics also finds, with a wide scatter. That changes its energy above the hull only where elemental Sn is a competing phase."], "caution": "The crystal's structure or ground state is in some doubt; see the notes after the results.", "values": {"sites": {"Sn": {"isomer_shift_mm_per_s": 2.56, "quadrupole_splitting_mm_per_s": 0.68, "Vzz_1e21_V_per_m2": -8.26, "asymmetry": 0, "Vzz_axis": "along c (towards a neighbouring Sn)"}}}, "structure": {"cell": {"a": 3.241, "c": 3.025}, "sites": [["Sn", "1a", 0, 0, 0]], "relaxed_in": "r²SCAN", "starting_structure": "a calculated one from the Open Quantum Materials Database"}, "ground_state": {"method": "r²SCAN", "program": "dft", "energy_above_hull_meV_per_atom": 136, "magnetic_order": "none"}, "notes_on_the_results": {"notes": ["By Löwdin's projections, Sn's valence shell holds 1.57 s and 2.41 p electrons, of which the p orbital along the axis of Vzz holds 0.85 electrons, and the two across it 0.78 each on average. These counts move charge from anions to cations, so they compare only between sites with like neighbours, and to about 0.03 electron. In our tests an imbalance of under 0.2 electron followed the gradient poorly. In a few test crystals an s electron was worth about +3.6 mm/s of shift, and a p electron −0.4.", "The remaining notes are on the crystal's structure and ground state.", "The crystal's relaxation began in space group Cmcm with 2 atoms in the primitive cell, and ended within 0.03 Å of the higher symmetry of space group P6/mmm.", "Another structure of this formula, a measured one (COD 9008568) in space group Fd-3m, lies 135 meV per atom below the crystal."]}, "run_times": {"this_property": ["r²SCAN single point with electric field gradients, 2 runs (1 atom): 7 s (16,875 k-points) and 13 s (42,772 k-points) on 4 vCPUs (AMD EPYC).", "r²SCAN single point (1 atom, 8,800 k-points): 5 s on 4 vCPUs (AMD EPYC).", "Together these used 1.7 vCPU-minutes."]}}